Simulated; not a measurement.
{"formula": "Mg2ZnS3", "space_group": "Cc", "property": "point defect", "of": {"defect": "Mg on Zn's site"}, "method": {"name": "DD-RSH-CAM supercell at one k-point, with the atoms held where r²SCAN left them after a search in PBEsol, and corrected for its size", "program": "VASP 6.6.1, with our DFT code for the band gap and the permittivities, and pydefect 0.10.1 for the correction"}, "notes": ["An electron that might trap itself beside it wasn't sought. This Mg has no valence electron left to give once the defect's charge is 0, so at +2 the further holes are on the host's atoms. Only the nearest neighbours are listed, so longer bonds may be left out.", "The remaining notes are on the crystal's structure and ground state.", "The gap in r²SCAN is typically 20 to 30% too narrow, by our tests."], "structure": {"cell": {"a": 6.821, "b": 11.833, "c": 6.811, "beta": 109.32}, "sites": [["Mg", "4a", 0, 0.0836, 0], ["Mg", "4a", 0.001, 0.2529, 0.5003], ["Zn", "4a", 0.0017, 0.4187, 0.0016], ["S", "4a", 0.3662, 0.4156, 0.1202], ["S", "4a", 0.3795, 0.2439, 0.6211], ["S", "4a", 0.3816, 0.0777, 0.1346]], "relaxed_in": "r²SCAN", "starting_structure": "a calculated one from the Alexandria database"}, "values": {"host_band_gap_eV": 5.05, "stable_charges": null, "transition_levels": [{"charges": "+2/0", "above_valence_band_eV": null, "below_conduction_band_eV": null}]}, "ground_state": {"method": "r²SCAN", "program": "our DFT code", "energy_above_hull_meV_per_atom": 31, "magnetic_order": "none"}, "notes_on_the_results": {"notes": ["Charges from +2 to −2 were calculated, in a supercell of 48 atoms whose images lie 10.4 Å apart. There, at one mean-value k-point, away from Γ, VASP relaxed 17 defect structures with PBEsol, and then, with r²SCAN, the best at each charge that the defect held. A relaxation stops, often at its first step in the second functional, once it is predicted to gain under 4 meV more in the first or 8 meV in the second, and that gain is counted. One that runs out of steps may have up to 50 meV left. The size correction (after Kumagai and Oba) uses a static permittivity of 7.0.", "VASP then ran DD-RSH-CAM on two of the defect's structures and on the perfect cell, with the atoms held. Those are the states that were stable in r²SCAN or might become so, and the hybrid hasn't tested any other charge. The valence-band top is the perfect cell's highest level, moved by r²SCAN's step from its k-point to the true top, and the gap of 5.0 eV is DD-RSH-CAM's by our DFT code. DD-RSH-CAM's share of exact exchange falls from 100% at short range to 24% at long range, which is the inverse of the crystal's electronic permittivity, and is half way between at 0.4 Å.", "As the Fermi level rises through the gap, the defect's charge seems to go from +2 to 0. (+2/0) isn't settled: at a charge of +1, no state was found that holds its electron, but with a calculated band mass of 0.26 free-electron masses that would be bound too tightly for a hydrogen-like model. Whatever that state's energy, the charges +2 and 0 cross 0.31 eV above the valence-band top and 4.74 eV below the conduction-band bottom. The charge of 0 may not be stable at all, since the state at a charge of +1 may lie lower. No negative state was found to be stable in the gap.", "Counting from the valence-band top, the study from r²SCAN's energies, in HSE06's gap of 4.1 eV, has no level in the gap.", "At a charge of 0, it has 4 S at 2.45 Å, where Zn had 4 S at 2.35 Å. At a charge of +2, it has 4 S at 2.33 to 2.49 Å, where Zn had 4 S at 2.35 Å, and lies 0.6 Å off the site, and 2 S atoms have moved 0.9 to 1.0 Å off their sites, and two S have formed a bond of 2.13 Å."], "on_the_method": {"known_error": "This sort of defect wasn't checked systematically, but donors' levels deeper than 0.1 eV were 0.4 eV from measured ones on average, and anion vacancies' 0.2 eV."}}, "run_times": {"this_property": ["Our DFT code, r²SCAN DFPT permittivity and Born charges with their ground state (12 atoms, 36 k-points, further k-points of its own for the field's response): 20 s on 16 vCPUs (AMD EPYC).", "Our DFT code, RPA@r²SCAN dielectric matrix at one q-point with its ground state (12 atoms, 3 k-points, 1,082 empty bands, 150 eV screening cutoff): 29 s on 16 vCPUs (AMD EPYC).", "Our DFT code, DD-RSH-CAM single point (12 atoms, 3×3×3 k-mesh): 61 s on 16 vCPUs (Intel Xeon).", "Our DFT code, DD-RSH-CAM's screened stand-in single point with band energies (12 atoms, 3×3×3 k-mesh, bands at 2 k-points): 72 s on 16 vCPUs (AMD EPYC).", "Our DFT code, r²SCAN single point (12 atoms, 36 k-points): 10 s on 4 vCPUs (Intel Xeon Platinum 8488C).", "Our DFT code, HSE06 single point with band energies (12 atoms, 3×3×3 k-mesh, bands at 2 k-points): 57 s on 16 vCPUs (AMD EPYC).", "Our DFT code, r²SCAN single point with band energies (12 atoms, 80 k-points, bands at 4 k-points): 16 s on 4 vCPUs (Intel Xeon 6975P-C).", "Our DFT code, r²SCAN DFPT Γ-point phonons, permittivity and Born charges with their ground state (12 atoms, 36 k-points, further k-points of its own for the field's response): 44 s on 16 vCPUs (AMD EPYC).", "pydefect, finite-size charge corrections, 19 runs: 2 to 6 s each on 4 vCPUs (AMD EPYC), summing to 61 s.", "Its runs, timed or not, include those on the perfect crystal, and the semilocal search for the defect's structures."]}}